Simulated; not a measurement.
{"formula": "Fe3AlSi2", "space_group": "P4/mmm", "property": "Raman spectrum", "method": {"name": "harmonic modes at Γ, from force constants by perturbation theory in r²SCAN", "program": "The DFT code, with our own scripts for the modes and their symmetries", "known_error": "In our tests on 8 metals, half of 23 measured Raman lines were met within 2.1%, but three were 13 to 15% off."}, "notes": ["Only a few kinds of bond are examined in naming a mode's motion, so it may also stretch others.", "The lines' areas aren't calculated.", "The k-points can move a metal's low modes far: in our tests a denser mesh raised one by half in one metal, and made a large imaginary one real in another.", "The remaining notes are on the crystal's structure and ground state.", "r²SCAN puts the magnetic metals Cr, Fe and Co too low in energy beside many of their compounds, so one that has been made can seem unstable, most of all where that element is among its competing phases."], "caution": "Some of these results are doubtful; see the notes after them.", "values": {"lines_allowed_by_symmetry": 4, "strongest_line_cm-1": null, "strongest_line_percent_of_area": null, "strongest_line_efficiency_1e-9_per_cm_per_sr": null, "total_efficiency_1e-9_per_cm_per_sr": null, "lines": [{"frequency_cm-1": 176, "symmetry": "Eg", "kinetic_energy_and_motion": "Fe 77%, Si 23%"}, {"frequency_cm-1": 262, "symmetry": "A1g", "kinetic_energy_and_motion": "Fe 85%, Si 15%"}, {"frequency_cm-1": 352, "symmetry": "Eg", "kinetic_energy_and_motion": "Si 77%, Fe 23%; stretches Fe–Si"}, {"frequency_cm-1": 447, "symmetry": "A1g", "kinetic_energy_and_motion": "Si 85%, Fe 15%; stretches Fe–Si"}], "optical_modes_by_where_symmetry_allows_them": {"Raman": "2A1g + 2Eg", "infrared": "3A2u + 3Eu"}}, "structure": {"cell": {"a": 2.758, "c": 8.311}, "sites": [["Fe", "1a", 0, 0, 0], ["Fe", "2g", 0, 0, 0.32], ["Al", "1d", 0.5, 0.5, 0.5], ["Si", "2h", 0.5, 0.5, 0.1671]], "relaxed_in": "r²SCAN", "starting_structure": "a calculated one from the Open Quantum Materials Database"}, "ground_state": {"method": "r²SCAN", "program": "dft", "energy_above_hull_meV_per_atom": 18, "magnetic_order": "none"}, "notes_on_the_results": {"notes": ["In r²SCAN the crystal has no gap, so any laser would be in resonance.", "A separate calculation of its harmonic spectrum, by frozen waves, found no imaginary mode at its own wavevectors."]}, "run_times": {"this_property": ["r²SCAN DFPT Γ-point phonons with their ground state (6 atoms, 1,296 k-points): 3.6 min on 16 vCPUs (AMD EPYC)."]}}